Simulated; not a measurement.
{"formula": "(NH4)2SrFe(CN)6·2H2O", "space_group": "C2/c", "property": "orbital make-up of the electronic states", "method": {"name": "r²SCAN+rVV10, with Löwdin's projections of the states", "program": "our DFT code", "known_error": "In our tests on 61 crystals, our DFT code and VASP agreed within 0.05 eV on a centre and 1 point on a share nine times in ten, but another choice of orbitals often changes a share by 10 to 60% of itself, and typically moves a centre by 0.1 eV, or by 0.3 for an early metal's d and 0.7 for a metal's p."}, "notes": ["Our DFT code projects the states on free atoms' orbitals, made orthogonal by Löwdin's method, and our own script averages over energy, so counts and shares are approximate.", "A shell's centre is the mean energy of the middle 80% of its filled states, over all its element's atoms, and its marks are the means around their 10% and 90% points. Its count includes its share of the bonds, so a formally empty shell has one too.", "What a shell has below the lowest energy that is counted, as in the 2s bands of N, O and F, is left out, so its count can be short.", "Energies are from the valence-band top, and states are counted down to −12 eV. A shell may have gaps between its marks, so its centre is a mean and needn't be a level. Weight in a distant band can pull a mark far out, and the centre too.", "The shares of the highest filled and the lowest empty state are means over any states that are degenerate with them. Those within 0.3 eV can differ, since a flatter band nearby can outweigh that state.", "The rest of the states lies in shells that aren't named, such as most elements' outer s, or in no orbital, as between the atoms. At the lowest empty state it is so large that the named shells are a poor description. Most metals' empty p shells aren't projected on, so their neighbours' counts and shares take in part of that weight.", "The empty d shell of Sr is projected on for the shares, and not for the counts.", "The d shell of Sr is wide enough to take in part of the neighbours' states, so its weight in the filled states can be too high.", "The remaining notes are on the crystal's structure and ground state.", "The gap in r²SCAN+rVV10 is typically 20 to 30% too narrow, by our tests."], "structure": {"cell": {"a": 12.103, "b": 7.413, "c": 15.05, "beta": 106.61}, "sites": [["Sr", "4e", 0, 0.2341, 0.25], ["Fe", "4c", 0.25, 0.25, 0], ["C", "8f", 0.138, 0.0868, 0.935], ["C", "8f", 0.1543, 0.3198, 0.0726], ["C", "8f", 0.1876, 0.4335, 0.9145], ["O", "8f", 0.1913, 0.0635, 0.2538], ["N", "8f", 0.0675, 0.0159, 0.3953], ["N", "8f", 0.0984, 0.3685, 0.1201], ["N", "8f", 0.1107, 0.2423, 0.5738], ["N", "8f", 0.1549, 0.449, 0.3614], ["H", "8f", 0.0594, 0.1545, 0.5976], ["H", "8f", 0.0891, 0.2274, 0.5032], ["H", "8f", 0.0969, 0.3739, 0.5907], ["H", "8f", 0.1959, 0.2077, 0.6021], ["H", "8f", 0.2292, 0.0254, 0.7994], ["H", "8f", 0.237, 0.0644, 0.2104]], "relaxed_in": "r²SCAN+rVV10", "starting_structure": "a measured one from the Crystallography Open Database"}, "values": {"filled_shells": {"Fe 3d": {"electrons_per_atom": 6.8, "centre_eV": -1.42, "lower_mark_eV": -5.3, "upper_mark_eV": -0.1}, "C 2p": {"electrons_per_atom": 2.5, "centre_eV": -3.85, "lower_mark_eV": -6.9, "upper_mark_eV": -2.4}, "O 2p": {"electrons_per_atom": 5.0, "centre_eV": -4.79, "lower_mark_eV": -8.3, "upper_mark_eV": -2.5}, "N 2p": {"electrons_per_atom": 3.9, "centre_eV": -4.69, "lower_mark_eV": -8.7, "upper_mark_eV": -1.9}, "H 1s": {"electrons_per_atom": 0.4, "centre_eV": -8.53, "lower_mark_eV": -8.8, "upper_mark_eV": -6.9}}, "shares_within_0.3_eV_of_the_valence_band_top_percent": {"Fe 3d": 72, "N 2p": 25, "the rest": 1}, "shares_within_0.3_eV_of_the_conduction_band_bottom_percent": {"C 2p": 30, "Fe 3d": 21, "N 2p": 14, "Sr 4d": 9, "H 1s": 5, "the rest": 20}, "shares_of_the_highest_filled_state_percent": {"Fe 3d": 72, "N 2p": 26, "the rest": 1}, "shares_of_the_lowest_empty_state_percent": {"H 1s": 29, "C 2p": 12, "N 2p": 6, "Fe 3d": 4, "Sr 4d": 1, "O 2p": 1, "the rest": 47}}, "ground_state": {"method": "r²SCAN+rVV10", "program": "our DFT code", "energy_above_hull_meV_per_atom": 127, "magnetic_order": "none"}, "run_times": {"this_property": ["Our DFT code, r²SCAN+rVV10 single point with density of states, 2 runs (60 atoms, 4×4×4 k-mesh, 9×9×9 k-mesh for the density of states): 3.3 to 3.4 min each on 16 vCPUs (AMD EPYC).", "Of these, the runs added for the analysis of the shells (methods run: r²SCAN+rVV10) used 55 vCPU-minutes.", "Of these, the runs added for the analysis of the band edges (methods run: r²SCAN+rVV10) used 53 vCPU-minutes.", "A calculation may also rest on runs that weren't added for it."]}}